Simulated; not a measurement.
{"property": "XPS core-level shifts at a defect", "host": "wurtzite ZnO", "formula": "ZnO", "space_group": "P6_3mc", "defect": "P on a site of O", "symbol": "P_O(-1)", "charge": -1, "series": ["Core-level shifts of P in wurtzite ZnO", "Core-level shifts of the host's atoms around a guest on a site of O in wurtzite ZnO"], "method": "Every value is calculated by DFT, and not measured, in the plane-wave PAW program VASP 6.6.1. The cell has 140 sites, on a lattice from r²SCAN in our DFT code, with one mean-value k-point, a cutoff of 410 eV, a finer grid for the density than usual and the PAW files O, P_GW and Zn. The start is the lowest state of this charge in an earlier search of many sites, shapes and spins, in r²SCAN and HSE06. Its relaxation is in the meta-GGA r²SCAN, as a closed shell. That state's bonds, charges and core levels are used to choose at most three atoms, within 5.5 Å of the defect. On that structure, r²SCAN, the screened hybrid HSE06 and the GGA PBEsol give each one's binding energy as the difference of two total energies (ΔSCF), without and with a whole core hole. Its electron leaves the cell, the valence electrons relax, and the atoms and the other core electrons are held. The hole has no spin, and there is no spin–orbit coupling. Such an energy holds a constant of the PAW file, so only its shift is given, from a reference in the same supercell. Our own code aligns each cell with the perfect one by its far atoms' core levels, and takes out the potential of a charged defect's images, as Kumagai and Oba's point charges (Phys. Rev. B 89, 195205) in the crystal's calculated static permittivity. Bader charges are from critic2, with the smooth valence density summed in the whole density's basins, so they can differ from all-electron ones. The warm-ups start from neutral atoms' density, which in a charged cell draws a harmless warning from VASP's mixer (BRMIX).", "definitions": "A positive shift is to a higher binding energy. It's that between two peaks of one sample, with one Fermi level, in the limit of few defects. A defect that moves the Fermi level also moves all the peaks together, which isn't counted. A charged defect's own potential is counted, with no screening by free carriers or by a nearby defect of the other sign. The initial-state part is from the Kohn–Sham core level in the ground state, and the screening part is the rest, which is negative where the electrons screen the hole better than at the reference. The final state is the one that an SCF with a closed shell reached, and there are no satellites, widths or intensities. Few atoms lie beside a dilute defect, so a shift doesn't show that its peak could be seen. A small v is a vacancy.", "lab_check": "This method missed its lab check, whose mark was a mean miss of 25%. On 36 shifts of a host's atom with one or two known bonds changed, r²SCAN's mean miss was 0.63 eV, or 56% of the measured shifts' mean size (59% in HSE06 and 52% in PBEsol). Of the 34 that were measured at 0.3 eV or more, it gave 33 the right sign and 1 almost no shift, but it gave the smaller shift of Si–H in silicon the wrong sign. All are lines of O, C, Si, Ge or As, so no metal's line was checked, and none was measured at a lone defect in a bulk crystal. They are of the same bond at a surface, at an interface or in a film, where its strain, screening and charge differ. Our shift was too large in 13 of the 14 where our defect was charged (mostly O–H), and too small in 15 of the 22 where it was neutral. On 6 shifts between two forms of a guest, mostly in heavily doped or implanted samples, r²SCAN's mean miss was 2.55 eV (89%), with every sign right. Most of that miss is from two shifts in SiO₂ between forms of opposite charge, which it made about 2.5 times too large.", "known_error": "In our tests in r²SCAN, a cell about twice as large moved 35 shifts at 16 charged defects by a mean 0.02 eV (1.5% of their mean size) and at most 0.08, and 12 shifts at 6 neutral ones by a mean 0.04 eV (6%) and at most 0.15, at a deep defect in silicon. A cutoff of 600 eV with harder PAW files for the light elements moved 20 shifts by a mean 0.01 eV (0.7%). Like atoms' core levels in the perfect cells differ by up to 0.04 eV, and mostly by under 0.01, so a shift of under 0.1 eV means little. Searching 47 defects again, with three times the random moves, found a state that was over 0.1 eV lower at 5 of their 154 stable charges (3%), all in oxides.", "notes": ["In our tests on a few gas molecules, the frozen core of this PAW file for P made P 2p shifts about 8% larger than all-electron ΔSCF's in PySCF."], "lines": [{"line": "P 2p", "atom": "P1", "which": "the defect's own P", "neighbours_in_r²SCAN": "4 Zn at 2.21 Å", "Bader_charge_in_r²SCAN_e": -0.95, "against": "the line of P_Zn(+3) in the same crystal", "shift_eV": {"r²SCAN": -8.95, "HSE06": -9.26, "PBEsol": -8.14}, "agreement_between_methods": "The three methods agree on the sign. They span 1.12 eV, or 13% of their mean size.", "parts_in_r²SCAN_eV": {"initial_state": -7.68, "screening": -1.27}, "alignment_and_images_included_in_r²SCAN_eV": -1.41, "reference_sites_in_r²SCAN": [{"neighbours": "4 O at 1.57 Å", "Bader_charge_e": 3.72}]}, {"line": "Zn 2p", "atom": "Zn3", "which": "the Zn whose bonds the defect changes most, or one of several such, which is on or near a site of its own, 2.2 Å from the nearest part of the defect", "neighbours_in_r²SCAN": "3 O at 2.00 Å and 1 P at 2.21 Å", "Bader_charge_in_r²SCAN_e": 1.05, "against": "the line of Zn in the perfect crystal", "shift_eV": {"r²SCAN": -0.64, "HSE06": -0.73, "PBEsol": -0.56}, "agreement_between_methods": "The three methods agree on the sign. They span 0.17 eV, or 26% of their mean size.", "parts_in_r²SCAN_eV": {"initial_state": -0.03, "screening": -0.61}, "alignment_and_images_included_in_r²SCAN_eV": -0.27, "reference_sites_in_r²SCAN": [{"neighbours": "4 O at 1.97 to 1.98 Å", "Bader_charge_e": 1.27}]}, {"line": "O 1s", "atom": "O10", "which": "of the O at and around the defect, the one with the largest initial-state shift, which is on or near a site of its own, 3.4 Å from the nearest part of the defect", "neighbours_in_r²SCAN": "4 Zn at 1.95 to 2.00 Å", "Bader_charge_in_r²SCAN_e": -1.28, "against": "the line of O in the perfect crystal", "shift_eV": {"r²SCAN": -0.58, "HSE06": -0.61, "PBEsol": -0.54}, "agreement_between_methods": "The three methods agree on the sign. They span 0.07 eV, or 12% of their mean size.", "parts_in_r²SCAN_eV": {"initial_state": -0.52, "screening": -0.06}, "alignment_and_images_included_in_r²SCAN_eV": -0.26, "reference_sites_in_r²SCAN": [{"neighbours": "4 Zn at 1.97 to 1.98 Å", "Bader_charge_e": -1.27}]}], "structure_in_r²SCAN": {"shape": "One P lies on a 4-fold site of O, with 4 Zn at 2.21 Å.", "largest_force_eV_per_Å": 0.02, "triplet_above_the_closed_shell_at_this_structure_and_k_point_eV": 1.56, "nearest_and_most_shifted_atoms": {"columns": "atom, x, y and z (Å from the defect's middle), Bader charge (e), and initial-state shift (eV; O 1s, P 2p and Zn 2p) from its own site in the perfect crystal, or for one of the defect's own atoms from its reference", "rows": ["P1 0.000 0.000 0.000 -0.95 -7.68", "Zn2 -1.798 1.051 0.727 +1.05 -0.04", "Zn3 -0.001 -2.085 0.723 +1.05 -0.03", "Zn4 1.801 1.054 0.720 +1.05 -0.04", "Zn5 0.008 0.009 -2.214 +1.06 -0.04", "Zn6 0.002 0.008 3.091 +1.28 -0.35", "O7 0.001 -1.950 2.717 -1.28 -0.52", "O8 1.692 0.990 2.715 -1.28 -0.51", "O9 -1.662 0.978 -2.738 -1.27 -0.48", "O10 -1.691 0.990 2.719 -1.28 -0.52", "O11 -3.351 0.026 0.008 -1.27 -0.46", "O12 3.355 0.027 0.006 -1.27 -0.46", "O13 0.003 -1.919 -2.753 -1.27 -0.50", "O14 1.671 0.981 -2.744 -1.27 -0.51", "O15 1.665 -2.922 0.007 -1.27 -0.44", "O16 -1.663 -2.924 0.007 -1.27 -0.44"]}, "references": {"P_Zn(+3)": "One P lies on a 4-fold site of Zn, with 4 O at 1.57 Å."}, "primitive_cell_Å": ["3.2354 0.0000 0.0000", "-1.6177 2.8020 0.0000", "0.0000 0.0000 5.2115"], "supercell_matrix": [[2, 4, -1], [1, -3, -1], [-4, -3, -1]], "nearest_image_Å": 12.4}, "run_times": ["r²SCAN relaxation in VASP, with core levels and a triplet's single point, 2 runs (140 atoms): 1,041 to 1,046 s each on 16 vCPUs (AMD EPYC).", "r²SCAN relaxation of the perfect cell in VASP, with core levels (140 atoms): 606 s on 16 vCPUs (AMD EPYC).", "r²SCAN single point in VASP, and its Bader charges in critic2, 3 runs (140 atoms): 449 to 525 s each on 16 vCPUs (AMD EPYC).", "r²SCAN single points without a core hole and with each, in VASP, from a semilocal warm-up, 4 runs (140 atoms): 648 to 909 s each on 16 vCPUs (AMD EPYC).", "HSE06 single point without a core hole, in VASP, from a semilocal warm-up, 3 runs (140 atoms): 999 to 1,479 s each on 16 vCPUs (Intel Xeon).", "HSE06 single point with a core hole, in VASP, from a semilocal warm-up, 6 runs (140 atoms): 1,057 to 1,996 s each on 16 vCPUs (AMD EPYC, Intel Xeon).", "PBEsol single points without a core hole and with each, in VASP, from a semilocal warm-up, 4 runs (140 atoms): 211 to 840 s each on 16 vCPUs (AMD EPYC, Intel Xeon).", "PBEsol single point without a core hole, in VASP, from a semilocal warm-up (140 atoms): 241 s on 16 vCPUs (AMD EPYC)."]}